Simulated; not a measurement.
{"formula": "Gd2MoO3(SeO3)3", "space_group": "P-1", "property": "lattice thermal conductivity", "of": {"temperature_K": 600}, "method": {"name": "the phonons' Boltzmann equation with three-phonon, four-phonon and isotope scattering but none by spins, and wave-like tunnelling between branches, on forces from r²SCAN", "program": "The DFT code, phono3py 4.13 and FourPhonon 1.3, with our own scripts for the force constants", "known_error": "In our test of r²SCAN near 300 K on 44 crystals that are bonded in three dimensions, it lay typically 13% above single crystals' measured values and 50% above polycrystals', and one in ten was off by a factor of 2. None of those was a metal or a magnet, or held hydrogen."}, "notes": ["The conductivity is a mean over directions, for the perfect lattice as it is at 0 K, whether or not that survives to this temperature.", "The force constants were fitted to the forces in 142 randomly displaced supercells, with Born charges found by perturbation theory with PBEsol+U, on the crystal as relaxed in that, with a U of 4.38 eV on Mo.", "The forces are those of the antiferromagnetic state that was calculated, at 0 K. Heat that the spins carry is left out, and so is their scattering of phonons. That scattering would lower the lattice's part, above all where the spins are disordered. In our test at 300 K, MnF₂, MnO and MnTe, and NiO and Fe₂O₃ with a U, came out at 0.7 to 1.4 times their measured conductivities, but Cr₂O₃ at 3.4 times.", "The strongest bonds set the cubic forces' share, which says little of a loosely held atom.", "The carriers' medians are weighted by the heat that each mode carries, and that of the free path needn't be the product of the other two. These medians follow whichever modes still carry the heat, so more scattering can raise them.", "Branches are counted from the lowest at each wavevector.", "The phonons' mesh has 147 wavevectors, and a listed mode's share of the heat is that of all its equivalent wavevectors together. The modes nearest Γ also stand for the longer waves that the mesh misses, so their shares, and those of the lowest frequencies, depend on the mesh.", "Tunnelling between branches is in the conductivity, and is left out of the shares of the heat and of the medians.", "An element's sites are numbered in the order in which the structure lists them.", "The heat capacity and the diffusivity too are the vibrations' alone.", "Wavevectors q are in the reciprocal axes of the conventional cell.", "The remaining notes are on the crystal's structure and ground state.", "In a wide-gap oxide of Ti, V, Nb, Ta, Mo or W, the gap in r²SCAN is typically 0 to 15% below the measured edge of absorption, by our tests.", "r²SCAN can choose the wrong magnetic order, or give one to a crystal that really has none."], "caution": "The crystal's structure or ground state is in some doubt; see the notes after the results.", "values": {"conductivity_W_per_m_K": 1.9, "conductivity_by_axis_W_per_m_K": {"a": 2.1, "b": 2.1, "c": 1.4}, "principal_conductivities_W_per_m_K": [1.4, 1.8, 2.4], "isotopically_pure_conductivity_W_per_m_K": 1.9, "conductivity_in_100_nm_grains_W_per_m_K": 1.6, "conductivity_by_axis_within_one_100_nm_grain_W_per_m_K": {"a": 1.7, "b": 1.6, "c": 1.3}, "frequency_below_which_heat_is_carried_in_100_nm_grains_cm-1": {"50%": 48, "90%": 139}, "percent_of_heat_by_the_lowest_three_branches_in_100_nm_grains": 70, "lattice_thermal_diffusivity_mm2_per_s": 0.67, "isochoric_heat_capacity_MJ_per_m3_K": 2.82, "heat_carriers": {"median_free_path_nm": 20, "median_speed_km_per_s": 2.6, "median_lifetime_ps": 6.7, "percent_of_heat_capacity_that_carries_half_the_heat": 0.48}, "frequency_below_which_heat_is_carried_cm-1": {"50%": 42, "90%": 112}, "percent_of_heat_by_frequency_cm-1": {"0 to 25": 15, "25 to 50": 46, "50 to 75": 21, "75 to 100": 6, "100 to 125": 3, "125 to 150": 1, "150 to 175": 1, "175 to 200": 1, "200 to 225": 0, "225 to 250": 0, "over 250": 5}, "percent_of_heat_by_branch": {"1": 31, "2": 29, "3": 16, "4": 4, "5": 4, "6": 2, "7 to 108": 15}, "modes_that_carry_the_most_heat": [{"branch": 3, "at": "q = (0, 1/7, 0)", "equivalent_wavevectors": 2, "frequency_cm-1": 36, "speed_km_per_s": 5.2, "lifetime_ps": 14, "percent_of_heat": 4.1}, {"branch": 1, "at": "q = (1/7, 0, 0)", "equivalent_wavevectors": 2, "frequency_cm-1": 20, "speed_km_per_s": 2.9, "lifetime_ps": 32, "percent_of_heat": 3.5}, {"branch": 3, "at": "q = (1/7, 0, 0)", "equivalent_wavevectors": 2, "frequency_cm-1": 38, "speed_km_per_s": 5.0, "lifetime_ps": 10, "percent_of_heat": 3.4}, {"branch": 2, "at": "q = (0, 1/7, 0)", "equivalent_wavevectors": 2, "frequency_cm-1": 19, "speed_km_per_s": 2.9, "lifetime_ps": 35, "percent_of_heat": 3.3}, {"branch": 2, "at": "q = (1/7, 0, 0)", "equivalent_wavevectors": 2, "frequency_cm-1": 20, "speed_km_per_s": 2.7, "lifetime_ps": 27, "percent_of_heat": 2.7}, {"branch": 1, "at": "q = (0, 1/7, 0)", "equivalent_wavevectors": 2, "frequency_cm-1": 13, "speed_km_per_s": 2.2, "lifetime_ps": 47, "percent_of_heat": 2.5}, {"branch": 1, "at": "q = (1/7, 1/7, 0)", "equivalent_wavevectors": 2, "frequency_cm-1": 25, "speed_km_per_s": 2.9, "lifetime_ps": 21, "percent_of_heat": 2.1}, {"branch": 2, "at": "q = (0, 1/7, 1/3)", "equivalent_wavevectors": 2, "frequency_cm-1": 37, "speed_km_per_s": 3.8, "lifetime_ps": 8.6, "percent_of_heat": 1.9}], "heat_capacity_weighted_anharmonic_linewidth_percent_of_frequency": 3.6, "cubic_forces_at_classical_thermal_displacements_percent_of_harmonic": 20, "four_phonon_percent_of_heat_carrying_phonons_scattering": 9, "tunnelling_percent_of_conductivity": 24}, "structure": {"cell": {"a": 6.574, "b": 7.137, "c": 10.891, "alpha": 85.13, "beta": 73.03, "gamma": 86.4}, "sites": [["Gd", "2i", 0.2043, 0.1802, 0.1668], ["Gd", "2i", 0.2684, 0.3601, 0.4897], ["Mo", "2i", 0.2787, 0.1093, 0.7927], ["Se", "2i", 0.2016, 0.6602, 0.2168], ["Se", "2i", 0.2116, 0.8601, 0.5078], ["Se", "2i", 0.3398, 0.6411, 0.8592], ["O", "2i", 0.0393, 0.1901, 0.3933], ["O", "2i", 0.0573, 0.8694, 0.1972], ["O", "2i", 0.0835, 0.601, 0.3803], ["O", "2i", 0.1005, 0.4997, 0.15], ["O", "2i", 0.1788, 0.8315, 0.8208], ["O", "2i", 0.2139, 0.1682, 0.9517], ["O", "2i", 0.2808, 0.0364, 0.5842], ["O", "2i", 0.307, 0.3254, 0.7008], ["O", "2i", 0.3557, 0.6638, 0.5416], ["O", "2i", 0.4306, 0.3457, 0.2677], ["O", "2i", 0.4444, 0.7326, 0.9629], ["O", "2i", 0.455, 0.9735, 0.2345]], "relaxed_in": "r²SCAN", "starting_structure": "a measured one from the Crystallography Open Database"}, "ground_state": {"method": "r²SCAN", "program": "dft", "energy_above_hull_meV_per_atom": 0, "magnetic_order": "antiferromagnetic", "kind_of_order_is_decided_in_this_method": false}, "notes_on_the_results": {"notes": ["The direction of the lowest principal value lies 10° from c.", "The conductivity would be 8% higher without four-phonon scattering, and unchanged in the relaxation-time approximation.", "Our own correction for the longest sound waves, which phono3py's mesh samples poorly, gives 13% of the conductivity.", "The grains' walls are taken to scatter every phonon. The conductivity in grains includes 0.45 W/(m K) of tunnelling, which was calculated again with the walls' scattering added to the modes' widths. The values by axis within one grain include tunnelling.", "Tunnelling isn't calculated again for the mean values without four-phonon scattering and with one isotope of each element, but is held at 0.45 W/(m K).", "By the fitted force constants, the lowest optical mode at Γ is 53 cm⁻¹, moving the atoms mostly along b, with 33% of its kinetic energy on Gd (32% on Gd1), 27% on Se (15% on Se3 and 11% on Se1), 23% on O and 16% on Mo; and the lowest mode of the waves that double the cell, at q = (0, 0, 1/2), is 18 cm⁻¹, with 39% of its kinetic energy on Gd (22% on Gd2 and 17% on Gd1), 29% on Se (11% on Se2), 22% on O and 10% on Mo. Under 40 cm⁻¹ the fit can be off by tens of cm⁻¹, and can hide a weak instability. A mode can be low because its atoms are heavy, so these shares needn't show which atom is held most loosely.", "A separate calculation of its harmonic spectrum, by frozen waves, found no imaginary mode at its own wavevectors.", "The remaining notes are on the crystal's structure and ground state.", "The magnetic order is undecided, since the lowest states are too close to rank with confidence."]}, "run_times": {"this_property": ["Drawing of randomly displaced supercells: 6 s on 4 vCPUs (AMD EPYC).", "r²SCAN single point, 146 runs (spin-polarised): from 23 s (108 atoms, 2 k-points) to 4.7 min (180 atoms, 6 k-points) on 16 vCPUs, summing to 3.9 h.", "PBEsol+U single point, 2 runs (36 atoms, spin-polarised): 37 s (24 k-points) and 1.9 min (90 k-points) on 16 vCPUs (Intel Xeon).", "PBEsol+U relaxation (36 atoms, 24 k-points, spin-polarised, 7 steps): 70 s on 16 vCPUs (Intel Xeon).", "PBEsol+U single point with band energies, 2 runs (36 atoms, 90 k-points, spin-polarised): 2.4 min (bands at 38 k-points) and 3.9 min (bands at 108 k-points) on 16 vCPUs (Intel Xeon).", "PBEsol+U DFPT permittivity and Born charges with their ground state (36 atoms, 36 k-points, further k-points of its own for the field's response, spin-polarised): 5.2 min on 16 vCPUs (Intel Xeon).", "phono3py and FourPhonon, phonon Boltzmann transport with three-phonon scattering and randomly sampled four-phonon processes, after a fit of force constants to given forces (36 atoms, 147 three-phonon q-points): 31 min on 32 vCPUs (Intel Xeon).", "Together these used 83 vCPU-hours."]}}